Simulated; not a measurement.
{"formula": "Cu2HgGeS4", "space_group": "I-42m", "property": "surface energy and band edges", "of": {"face": "(0 0 1)", "termination": "half a plane of Cu, with 2 S at 1.21 Å beneath it as cut"}, "method": {"name": "r²SCAN on a slab, with HSE06 for the band edges that are marked so", "program": "dft", "known_error": "In our tests on ten faces, ionisation energies were on average 0.4 eV off in HSE06 and 0.8 in r²SCAN, and up to 1.1 and 1.7 too low (MgO), and seven faces' affinities 0.3 and 0.4 eV off on average, and up to 0.9 and 1.2; the surface energy is untested."}, "notes": ["The cut leaves half of one plane on each side, and a face that ends in a whole plane can have very different values.", "The cut breaks 13.2 Cu–S (2.30 Å) bonds per nm², for the two new faces together.", "The slab is bare and stoichiometric. A learned potential (PET-OMat) chose its cut and starting positions, from which r²SCAN relaxed it, with its middle held. A reconstruction may have been missed.", "The remaining notes are on the crystal's structure and ground state.", "The ground state's two gaps alone don't show whether spin–orbit coupling has inverted the bands.", "r²SCAN puts Cu's and Ag's filled d levels too high, so such a compound's gap is typically 0.6 to 1.1 eV too narrow, and can close."], "caution": "Some of these results are doubtful; see the notes after them.", "values": {"surface_energy_J_per_m2": 0.37, "ionisation_energy_eV": 4.89, "electron_affinity_eV": 4.58, "ionisation_energy_hse06_eV": 5.39, "electron_affinity_hse06_eV": 4.3, "gap_at_face_eV": 0.31, "tensile_surface_stress_averaged_over_directions_N_per_m": -0.1, "outer_atoms_move_out_from_slab_middle_A": {"Cu": -1.02}}, "structure": {"cell": {"a": 5.507, "c": 10.494}, "sites": [["Cu", "4d", 0, 0.5, 0.25], ["Hg", "2a", 0, 0, 0], ["Ge", "2b", 0, 0, 0.5], ["S", "8i", 0.2251, 0.2251, 0.365]], "relaxed_in": "r²SCAN", "starting_structure": "a measured one from the Crystallography Open Database", "slab": {"atoms": 32, "thickness_A": 21.0, "surface_cell": {"a": 5.51, "b": 5.51, "gamma": 90.0}}}, "ground_state": {"method": "r²SCAN", "program": "dft", "energy_above_hull_meV_per_atom": 0, "magnetic_order": "none"}, "notes_on_the_results": {"notes": ["Relaxing moves Cu atoms by up to 1.0 Å, so the values are of a face that has rearranged, and may no longer end as it was cut.", "The values leave out spin–orbit coupling, which takes the crystal's gap from 0.31 to 0.28 eV, and can move both band edges. If it inverts the bands, the real face may have states that cross the gap."]}, "run_times": {"this_property": ["The learned potential PET-OMat, first guess at the structure, which DFT may not use (8 atoms): 12 s on 4 vCPUs (Intel Xeon).", "The learned potential PET-OMat, screening and relaxations of candidate slabs, 3 runs (at most 128 atoms): from 45 s (1 face) to 4.5 min (12 faces) on 16 vCPUs (Intel Xeon), summing to 6.2 min.", "r²SCAN relaxation in a fixed cell, 8 runs (cell with vacuum): from 59 s (24 atoms, 16 k-points, 4 steps) to 29 min (80 atoms, 12 k-points, 4 steps) on 16 vCPUs, summing to 71 min.", "r²SCAN single point, 10 runs: from 16 s (8 atoms, 252 k-points) to 3.0 min (24 atoms, 36 k-points, cell with vacuum) on 4 vCPUs, summing to 12 min.", "r²SCAN single point, 15 runs: from 26 s (24 atoms, 25 k-points, cell with vacuum) to 9.7 min (80 atoms, 15 k-points, cell with vacuum) on 16 vCPUs, summing to 53 min.", "r²SCAN single point (80 atoms, 54 k-points, cell with vacuum): 9.7 min on 32 vCPUs (AMD EPYC).", "r²SCAN single point with band energies, 4 runs (cell with vacuum): from 3.1 min (32 atoms, 36 k-points, bands at 28 k-points) to 25 min (80 atoms, 18 k-points, bands at 18 k-points) on 16 vCPUs (AMD EPYC), summing to 41 min.", "r²SCAN single point with band energies, 2 runs (8 atoms, bands at 1 k-point): 7 s (5×5×5 k-mesh) and 7 s (147 k-points) on 4 vCPUs (AMD EPYC).", "HSE06 single point with band energies (8 atoms, 5×5×5 k-mesh, bands at 2 k-points): 42 s on 16 vCPUs (Intel Xeon).", "HSE06 single point, 4 runs (cell with vacuum): from 5.2 min (24 atoms, 9 k-points) to 2.0 h (48 atoms, 6 k-points) on 16 vCPUs (AMD EPYC), summing to 3.0 h.", "Together these used 101 vCPU-hours.", "These runs were for 6 cuts of its faces together."]}}